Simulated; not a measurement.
{"formula": "Bi6SnO12", "space_group": "R-3", "property": "electric field gradients and quadrupole couplings", "method": {"name": "r²SCAN", "program": "dft", "known_error": "In our tests on 74 crystals, none a known magnet or with a U, 83 quadrupole couplings lay typically 10% from the measured ones, but small ones can be far off, and in four salts with nearly degenerate d orbitals Fe's Mössbauer splittings were mostly 1.6 to 3 times too large."}, "notes": ["The gradients are for atoms at rest. Vzz is the tensor's principal value of largest size. A coupling is the size of eQVzz/h, for the isotope's tabulated quadrupole moment Q (Stone, IAEA, INDC(NDS)-0833, 2021, and for Bi arXiv:2503.19488). A site's number counts its element's sites in the structure's order. The gradients are calculated with harder PAW data than usual, which can change the gradients at elements other than Bi by about a tenth.", "Spin–orbit coupling is left out, which can move the gradients at and beside Bi and Sn. In our tests it moved some heavy elements' by next to nothing, and Bi's in Bi₂Se₃ by over half.", "The gradients are those of the magnetic state, whose order, uneven filling of the orbitals or slight distortion can give a site a gradient or an asymmetry that the structure's symmetry forbids. Where it makes a site's atoms differ, the largest is given. An NQR line leaves out the hyperfine field of that order, which would split it.", "The remaining notes are on the crystal's structure and ground state.", "Without a U, r²SCAN can turn an insulating oxide or halide with moments into a metal.", "r²SCAN can give a metal moments that are too large, or that the real one lacks, and can choose the wrong order."], "caution": "Some of these results are doubtful; see the notes after them.", "structure": {"cell": {"a": 10.21, "c": 9.534}, "sites": [["Bi", "18f", 0.0478, 0.2482, 0.6634], ["Sn", "3a", 0, 0, 0], ["O", "18f", 0.0387, 0.2078, 0.385], ["O", "18f", 0.0458, 0.1911, 0.8851]], "relaxed_in": "r²SCAN", "starting_structure": "a calculated one from the Alexandria database"}, "values": {"sites": {"Bi": {"Vzz_1e21_V_per_m2": 14.4, "asymmetry": 0.91, "Vzz_axis": "at 57° to its shortest bond (to O)", "isotope": "209Bi", "quadrupole_coupling_size_MHz": 147, "highest_NQR_line_MHz": 22.7}, "Sn": {"Vzz_1e21_V_per_m2": 3.87, "asymmetry": 0.0}, "O1": {"Vzz_1e21_V_per_m2": -6.39, "asymmetry": 0.88, "isotope": "17O", "quadrupole_coupling_size_MHz": 3.96, "highest_NQR_line_MHz": 1.07}, "O2": {"Vzz_1e21_V_per_m2": 6.24, "asymmetry": 0.59, "isotope": "17O", "quadrupole_coupling_size_MHz": 3.86, "highest_NQR_line_MHz": 1.09}}}, "ground_state": {"method": "r²SCAN", "program": "dft", "energy_above_hull_meV_per_atom": 96, "magnetic_order": "ferromagnetic", "kind_of_order_is_decided_in_this_method": false}, "notes_on_the_results": {"notes": ["By Löwdin's projections, Bi's p orbital along the axis of Vzz holds 0.52 electrons, and the two across it 0.55 each on average. These counts move charge from anions to cations, so they compare only between sites with like neighbours, and to about 0.03 electron. In our tests an imbalance of under 0.2 electron followed the gradient poorly.", "At Sn, O1 and O2, a coarser mesh of k-points may change the gradient by up to a quarter, or by 0.04 × 10²¹ V/m² where it is small.", "Where the asymmetry is near 1, Vzz's sign and axis say little.", "The remaining notes are on the crystal's structure and ground state.", "The magnetic order is undecided, since the lowest states are too close to rank with confidence.", "The ground state's Fermi level lies about 0.4 eV below a gap of about 2.8 eV, with 2 holes between them for every 19 atoms.", "By the formula's charges, its Bi has a partly filled s shell, so in the real crystal those ions may split into two valences, and have no moments. In our tests the lowest forms of BaBiO₃, SrBiO₃ and BiO₂ had two Bi sites and no moments."]}, "run_times": {"this_property": ["r²SCAN single point with electric field gradients, 2 runs (19 atoms, spin-polarised, 800 eV cutoff): 93 s (325 k-points) and 2.9 min (800 k-points) on 16 vCPUs (AMD EPYC).", "r²SCAN single point (19 atoms, 325 k-points, spin-polarised): 46 s on 16 vCPUs (AMD EPYC).", "Together these used 83 vCPU-minutes."]}}